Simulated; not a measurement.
{"formula": "Zn2(PO4)(OH)", "space_group": "Pnnm", "property": "spin–orbit splittings at the band edges", "method": {"name": "r²SCAN with spin–orbit coupling", "program": "dft", "known_error": "In our tests on 11 semiconductors with no atom heavier than tellurium, r²SCAN's split-off energies were typically 5% under the measured ones (in Carrier and Wei, arXiv:cond-mat/0403409), while its gaps are usually too narrow, and its spin splittings have had only one test against measurement (Sakano et al., arXiv:1205.3005)."}, "notes": ["The bands, and so the gap, were made self-consistent with spin–orbit coupling, with no atom moved.", "The crystal has an inversion, which with time reversal keeps every level twofold, so no band's spins are split.", "Coordinates of k are in the reciprocal axes of the conventional cell.", "The remaining notes are on the crystal's structure and ground state.", "A measured crystal that otherwise matches it is reported with a distortion to a lower symmetry, which the calculated one lacks.", "A real form can lie above another if it is made at high pressure or temperature. DFT can also misrank two forms, as r²SCAN puts rutile above anatase, and hcp Co above bcc.", "The gap in r²SCAN is typically 20 to 30% too narrow, by our tests."], "caution": "The crystal's structure or ground state is in some doubt; see the notes after the results.", "structure": {"cell": {"a": 8.059, "b": 8.303, "c": 5.962}, "sites": [["Zn", "4e", 0, 0, 0.2473], ["Zn", "4g", 0.1368, 0.3641, 0], ["H", "4g", 0.2259, 0.0812, 0], ["P", "4g", 0.2498, 0.7408, 0], ["O", "4g", 0.113, 0.6098, 0], ["O", "4g", 0.1149, 0.125, 0], ["O", "4g", 0.4178, 0.6491, 0], ["O", "8h", 0.232, 0.849, 0.2092]], "relaxed_in": "r²SCAN", "starting_structure": "a measured one from the Crystallography Open Database"}, "values": {"r²SCAN_gap_without_the_coupling_eV": 3.78, "r²SCAN_gap_with_the_coupling_eV": 3.78, "valence_top_at": "zone-boundary point k = (0, 0.5, 0.5)", "conduction_bottom_at": "Γ", "valence_spin_splitting_meV": 0, "valence_spin_splitting_coefficient_α_eV_Å": 0, "conduction_spin_splitting_meV": 0, "conduction_spin_splitting_coefficient_α_eV_Å": 0}, "ground_state": {"method": "r²SCAN", "program": "dft", "energy_above_hull_meV_per_atom": 7, "magnetic_order": "none"}, "notes_on_the_results": {"notes": ["Without the coupling, neither edge is a threefold level that lies clear of the other bands, so no split-off energy is given.", "The remaining notes are on the crystal's structure and ground state.", "The crystal's relaxation began in space group P2_12_12 with 36 atoms in the primitive cell, and ended within 0.03 Å of the higher symmetry of space group Pnnm.", "The crystal lies 7 meV per atom above another structure of this formula, a measured one (COD 9009553) in space group P-1."]}, "run_times": {"this_property": ["r²SCAN+SOC single point with band energies (36 atoms, 24 k-points, with a search for the band edges over many further k-points): 31 s on 16 vCPUs (AMD EPYC)."]}}